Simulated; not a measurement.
{"formula": "La2Pd2Pt4Si", "space_group": "I4/mmm", "property": "optical response and colour of a metal", "method": {"name": "r²SCAN", "program": "dft", "known_error": "In our tests on 21 metals, its reflectance near 633 nm missed the measured one by 4 percentage points in the median, but by 19 to 28 in copper, TiN and AuAl₂, and in an earlier test by 38 in VN."}, "notes": ["The spectrum is that of independent particles, without local fields or spin–orbit coupling. The free electrons' damping isn't calculated, but taken as 0.1 eV. The transitions between bands are smeared by 0.1 eV, and their lifetimes, which would smooth peaks and dips, are left out.", "A reflectance is a flat surface's at normal incidence, and the colour is that of its mirror reflection in daylight. They and ε are means over polarisations. The film is free-standing and has that mean ε, and the sunlight is AM1.5G. The sphere is far smaller than the wavelength, and a value for a range is a mean over photon energy.", "r²SCAN misplaces the f levels of La, so the transitions from or to them are unreliable.", "The lowest plasmon is taken as the first energy at which ε₁ rises through zero with an ε₂ under 2, or under 5 if that zero is sharp. The strongest peak of energy loss can lie far higher. Over 8 eV ε₁ often grazes zero, so the plasmon can be many eV wide, and another zero could have counted. Its energy hasn't been tested against measurement."], "values": {"unscreened_plasma_energy_of_free_electrons_eV": 3.34, "least_unscreened_plasma_energy_over_polarisations_eV": 3.1, "polarisation_of_plasmon_and_onset": "across c", "lowest_plasmon_eV": 11.63, "interband_onset_eV": null, "reflectance_percent": {"450 nm": 48, "550 nm": 50, "633 nm": 55, "650 nm": 56}, "permittivity_at_633_nm": {"ε1": -2.2, "ε2": 18}, "interband_ε2": {"0.5 eV": 63, "0.75 eV": 43, "1 eV": 32, "1.25 eV": 31, "1.5 eV": 27, "2 eV": 17, "3 eV": 13, "5 eV": 8.8}, "plasmonic_quality_−ε1/ε2_at_633_nm": 0.13, "colour_CIELAB": {"L*": 76, "a*": 3, "b*": 3, "C*": 4}, "sunlight_absorbed_by_an_opaque_piece_percent": 44, "daylight_through_a_10_nm_film_percent": 28, "width_of_hyperbolic_range_eV": 0.0, "absorption_of_a_small_sphere_in_water_um2_per_um3": {"400 to 700 nm": 16, "700 to 1350 nm": 4.9}, "mean_interband_ε2_from_800_to_2500_nm": 37}, "structure": {"cell": {"a": 6.228, "c": 8.787}, "sites": [["La", "4d", 0, 0.5, 0.25], ["Pd", "4e", 0, 0, 0.2747], ["Pt", "8h", 0.269, 0.269, 0], ["Si", "2a", 0, 0, 0]], "relaxed_in": "r²SCAN", "starting_structure": "a calculated one from the Alexandria database"}, "ground_state": {"method": "r²SCAN", "program": "dft", "energy_above_hull_meV_per_atom": 51, "magnetic_order": "none"}, "notes_on_the_results": {"notes": ["The free electrons' plasma energy is 3.34 eV (3.4 across c and 3.1 along c). The plasmon is given for light polarised across c, where the crystal conducts best. That polarisation's ε₁ first rises through zero at 3.02 eV, but with an ε₂ of 12 that is too damped to count as a plasmon. The lowest zero that is sharp, or has little loss, is the plasmon at 11.63 eV.", "For light polarised across c, the ε₂ of the transitions between bands is already over 1 at 0.3 eV, the lowest energy that is looked at, so no onset is given. A clear window, in which it stays under 1 just above the plasmon, is looked for only where the plasmon lies under 5 eV.", "At 633 nm, by axis, ε is −6.2 + 19i across c and 5.6 + 16i along c. Depending on the polarisation, it reflects 60% across c and 46% along c, a contrast of 14 points.", "The absorption of a small sphere of it in water has no strong, clear peak between 0.5 and 5 eV, but rises to 56 μm² per μm³ by 5 eV. The sphere's plasmon needs ε₁ near −3.5 and a small ε₂.", "From 0.93 eV to 2.96 eV, ε₁ is negative for one polarisation and positive for another, and that is the widest of several such stretches. But to count as hyperbolic it has to be larger in size than ε₂ in both, and no such range is 0.05 eV wide. Within that stretch it comes nearest at 1.92 eV, where ε is −6.6 + 20i across c and 5.7 + 16i along c."]}, "run_times": {"this_property": ["r²SCAN single point with independent-particle optics (9 atoms, 7×7×7 k-mesh, 172 bands, k·p interpolation between the k-points): 2.0 min on 4 vCPUs (AMD EPYC)."]}}